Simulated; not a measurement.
{"formula": "Ta2O5", "space_group": "C2/c", "property": "point defect", "of": {"defect": "Ge on Ta's site"}, "method": {"name": "DD-RSH-CAM supercell at one k-point, with the atoms relaxed from where r²SCAN left them after a search in PBEsol (or, for a state with two separate holes, where PBEsol+U then moved them), and corrected for its size, with r²SCAN's changes of energy in a larger supercell of 168 atoms", "program": "VASP 6.6.1, with our DFT code for the band gap and the permittivities, and pydefect 0.10.1 for the correction", "known_error": "Four deep acceptors' levels were 0.4 to 1.2 eV deeper than measured; those tests had no larger supercell and no relaxation in the hybrid. No level for a second hole on a separate O was checked against measurement. This method failed a later check on impurities of many sorts, though it would have passed without the cases in Ge. It missed 6 of 24 measured levels, and we allowed at most a fifth. With each missed one put at a band edge, it was off by 19% of the gap on average, and a guess of mid-gap by 28%. That leaves out 82 more, which it hadn't settled or hadn't been run for. Of the 17 in hosts other than Ge it missed 3, and was off by 14%, against that guess's 25%."}, "notes": ["Charges from +1 to −1 were calculated, in a supercell of 70 atoms whose images lie 9.7 Å apart. There, at one mean-value k-point, away from Γ, VASP relaxed 28 defect structures with PBEsol, and then, with r²SCAN, the best at each charge that the defect held. A relaxation stops, often at its first step in the second functional, once it is predicted to gain under 4 meV more in the first or 8 meV in the second, and that gain is counted. One that runs out of steps may have up to 50 meV left. The size correction (after Kumagai and Oba) uses a static permittivity of 20 to 47 by axis.", "VASP then relaxed the perfect cell and four of the defect's structures in DD-RSH-CAM, on the same lattice. The perfect cell's atoms moved by up to 0.07 Å, which gained 0.40 eV, and the defect's structures were given the same moves beforehand. The valence-band top is the perfect cell's highest level, moved by r²SCAN's step from its k-point to the true top. The gap of 5.71 eV is DD-RSH-CAM's by our DFT code on r²SCAN's structure, plus the 0.03 eV by which relaxing widened it at the cell's k-point. These values leave out spin–orbit coupling, which narrows the ground state's gap by 0.04 eV. DD-RSH-CAM's share of exact exchange falls from 100% at short range to 20% at long range, which is the inverse of the crystal's electronic permittivity, and is half way between at 0.3 Å. Where a band edge is made of d levels whose shell isn't full, DD-RSH-CAM's gap can be far too wide: by 1 to 3 eV in the monoxides from MnO to NiO (Liu et al., 2020, J. Phys.: Condens. Matter 32, 015502). In our tests it is 0.7 eV too wide in TiO₂, whose shell is empty, and in LiCoO₂, whose cobalt has no moment, it is 6.5 eV where HSE06 gives 4.2.", "The remaining notes are on the crystal's structure and ground state.", "In a wide-gap oxide of Ti, V, Nb, Ta, Mo or W, the gap in r²SCAN is typically 0 to 15% below the measured edge of absorption, by our tests."], "caution": "Some of these results are doubtful; see the notes after them.", "values": {"host_band_gap_eV": 5.71, "stable_charges": [1, 0, -1], "further_charges_may_be_stable": true, "transition_levels": [{"charges": "+1/0", "above_valence_band_eV": 1.69, "below_conduction_band_eV": 4.02}, {"charges": "0/-1", "above_valence_band_eV": 2.06, "below_conduction_band_eV": 3.64}]}, "structure": {"cell": {"a": 12.82, "b": 4.867, "c": 5.534, "beta": 103.83}, "sites": [["Ta", "8f", 0.1403, 0.2463, 0.2653], ["O", "4e", 0, 0.1032, 0.25], ["O", "8f", 0.1103, 0.4452, 0.975], ["O", "8f", 0.2049, 0.0707, 0.6276]], "relaxed_in": "r²SCAN", "starting_structure": "a calculated one from the Open Quantum Materials Database"}, "ground_state": {"method": "r²SCAN", "program": "our DFT code", "energy_above_hull_meV_per_atom": 0, "magnetic_order": "none"}, "notes_on_the_results": {"notes": ["With r²SCAN, VASP also relaxed the states that are stable or nearly so in a larger supercell, of 168 atoms whose images lie 12.8 Å apart, and corrected them likewise. That changed their energies by +0.08 eV at +1, −0.16 eV at 0 and +0.04 eV at −1. DD-RSH-CAM wasn't run in that cell, and its energies at those charges are given the same changes. A still larger cell might move a level by up to as much again, either way.", "At a charge of 0 the larger supercell lowered the energy by 0.22 eV against the nearest other charges', so the first one was relaxed again with r²SCAN, from DD-RSH-CAM's structure. It ended 0.18 eV lower than before, in much the same form as the larger cell's. DD-RSH-CAM's own relaxation has already reached that form, so its energy at that charge is given a change of +0.02 eV instead.", "At a charge of +1, DD-RSH-CAM was also run on a state with two holes on separate O atoms and parallel spins, which PBEsol and r²SCAN seldom keep. For its structure, VASP relaxed the state at a charge of 0 in PBEsol with a Hubbard U of 7 eV on O's 2p shell. It then started a second hole on each of three likely O atoms nearby, in turn, and kept the lowest result. The atoms' moves as that hole settled were added to the structure that the hybrid has at 0, and the hybrid relaxed them from there. No energy here includes the U. That state takes the same change from the larger supercell as the state at a charge of 0, and not the change at +1, which is another structure's. With its holes 2.6 Å apart, and 1.7 and 1.9 Å from the defect, it lies 0.38 eV below the search's own state at a charge of +1, and so is the one that counts. The search's state has no spin, and holds both holes in an O–O bond of 1.46 Å, a peroxide. The search may have missed a peroxide on another pair of O atoms that is lower than either state. That would put the second hole's level further above the valence-band top, and could leave the charge between the two levels unstable. The separate holes were calculated on no other pair of O atoms, nor with opposed spins, so a state with two holes may lie lower than any here. Nor was a third hole started on a further O, which might add a level.", "As the Fermi level rises through the gap, the defect's charge goes from +1 to 0, then −1. (+1/0) lies 1.69 eV above the valence-band top and 4.02 eV below the conduction-band bottom. (0/−1) lies 2.06 eV above the valence-band top and 3.64 eV below the conduction-band bottom.", "Counting from the valence-band top, the study from r²SCAN's energies, in HSE06's gap of 4.7 eV, has (+1/0) at 0.55 eV; (0/−1) at 1.04 eV. That puts (+1/0) 4.14 eV and (0/−1) 3.65 eV below HSE06's conduction-band bottom.", "At a charge of −1, it has 6 O at 1.81 to 2.00 Å, where Ta had 6 O at 1.82 to 2.15 Å. At a charge of 0, with one unpaired electron and 83% of the atoms' spin on one O, it has 6 O at 1.85 to 1.99 Å, where Ta had 6 O at 1.82 to 2.15 Å. At a charge of +1, with two unpaired electrons and 83% of the atoms' spin on two O, it has 6 O at 1.79 to 2.09 Å, where Ta had 6 O at 1.82 to 2.15 Å, and lies 0.3 Å off the site.", "The defect's own relaxation in DD-RSH-CAM gained 0.01 eV at +1, 0.68 eV at 0 and 0.02 eV at −1.", "No figures are given for its capture of an electron at a charge of 0, since the larger supercell changed the energies of the two charges, but the atoms' relaxation between them was calculated only in the smaller one.", "Except in the state with two separate holes, each charge's spin was chosen at a k-point that splits degenerate levels, and in PBEsol unless another came close there, so a higher one may be the true one. Only the nearest neighbours are listed, so longer bonds may be left out.", "No opposite charge draws the last hole at a charge of +1, and the hybrid wasn't run on a hole that traps itself in the perfect crystal. So it may belong or pass to the host, and that charge may not be stable."]}, "run_times": {"this_property": ["Our DFT code, r²SCAN DFPT permittivity and Born charges with their ground state (14 atoms, 60 k-points, further k-points of its own for the field's response): 9 s on 16 vCPUs (Intel Xeon).", "Our DFT code, RPA@r²SCAN dielectric matrix at one q-point with its ground state (14 atoms, 6 k-points, 699 empty bands, 150 eV screening cutoff): 12 s on 16 vCPUs (AMD EPYC).", "Our DFT code, DD-RSH-CAM single point (14 atoms, 36 k-points): 28 s on 16 vCPUs (AMD EPYC).", "Our DFT code, DD-RSH-CAM's screened stand-in single point with band energies (14 atoms, 36 k-points, bands at 7 k-points): 66 s on 16 vCPUs (AMD EPYC).", "Our DFT code, r²SCAN single point (14 atoms, 60 k-points): 4 s on 4 vCPUs (AMD EPYC).", "Our DFT code, HSE06 single point with band energies (14 atoms, 36 k-points, bands at 7 k-points): 61 s on 16 vCPUs (AMD EPYC).", "Our DFT code, r²SCAN single point with band energies (14 atoms, 120 k-points, bands at 4 k-points): 8 s on 4 vCPUs (AMD EPYC).", "Our DFT code, r²SCAN DFPT Γ-point phonons, permittivity and Born charges with their ground state (14 atoms, 60 k-points, further k-points of its own for the field's response): 23 s on 16 vCPUs (AMD EPYC).", "pydefect, finite-size charge corrections, 43 runs: 2 to 4 s each on 4 vCPUs (Intel Xeon), summing to 98 s.", "Its runs, timed or not, include those on the perfect crystal, and the semilocal search for the defect's structures."]}}